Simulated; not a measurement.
{"formula": "CrTe2", "space_group": "P-3m1", "property": "relaxed structure and ground state", "method": {"name": "revPBE+D3", "program": "dft", "in_general": "The crystal is relaxed with density functional theory in a plane-wave PAW code, using revPBE+D3, with spin. That is revPBE, a GGA functional, with the D3(BJ) correction for dispersion forces. DFT starts from a learned potential's guess (PET-MAD or PET-OMat) where that lies near the starting structure, and from the starting structure too where the guess goes far. A few collinear magnetic orders are tried wherever a moment survives, and the relaxation keeps the starting symmetry unless such an order lowers it. All this is at 0 K, for perfectly ordered crystals, without zero-point energy, spin–orbit coupling or a Hubbard U.", "caveats": ["The ground state's runs didn't search the filling of the open d or f shell, so a state of lower energy, perhaps with a gap, may have been missed."]}, "caution": "Some of these results are doubtful; see the notes after them.", "structure": {"cell": {"a": 3.708, "c": 5.837}, "sites": [["Cr", "1a", 0, 0, 0], ["Te", "2d", "1/3", "2/3", 0.268]], "relaxed_in": "revPBE+D3", "starting_structure": "a calculated one from the Materials Project", "before_relaxation": {"space_group": "P-3m1", "cell": {"a": 3.863, "c": 6.2}, "sites": [["Cr", "1a", 0, 0, 0], ["Te", "2d", "1/3", "2/3", 0.2479]]}}, "values": {"volume_Å3_per_atom": 23.17, "density_g_per_cm3": 7.34, "formation_energy_eV_per_atom": -0.342, "band_gap_eV": 0.0, "magnetic_order": "ferromagnetic", "net_spin_moment_μB_per_formula_unit": 2.39, "largest_atomic_spin_moment_μB": 2.57}, "notes_on_the_results": {"notes": ["Relaxed CrTe₂: space group P-3m1, 3 atoms in the primitive cell, 23.17 Å³ per atom, 7.34 g/cm³", "Neighbours: Cr has 6 Te at 2.65 Å [CrTe₆ octahedron]. Te has 3 Cr at 2.65 Å. The shortest Cr–Cr distance is 3.71 Å.", "The strongest bonds, judged by their lengths, form layers, and the shortest contact between those is Te–Te at 3.45 Å.", "Formation energy: −0.342 eV per atom, from antiferromagnetic bcc Cr (space group Im-3m) and trigonal Te (space group P3_121).", "D3's coefficients for Cr aren't steady in this crystal. As its lengths go from 85% to 102%, their change moves D3's energy by 269 meV per atom, by the program s-dftd3. In our tests of HSE06+D3, crystals in which it moved by over 8 meV per atom typically came out 2% larger in volume than in r²SCAN+rVV10, and others 3% smaller. So this cell and its energy may be false.", "Magnetism: ferromagnetic, with a net moment of 2.39 μB per formula unit (μ₀M = 0.401 T). The moments within atomic spheres, whose radii are about 0.4 of each atom's shortest bond and so grow with it, are Cr 2.57, Te −0.13 μB.", "This is the lowest state found from eight collinear starts. On the structure relaxed from parallel spins, rougher runs with fewer k-points give the states these energies in meV per Cr, by the share of Cr–Cr pairs that are opposed: parallel, 0; none at 3.70 Å, half at 5.87 Å and none at 6.41 Å, +8.1; none at 3.70 Å, all at 5.87 Å and none at 6.41 Å, +27; 2/3 at 3.70 Å, none at 5.87 Å and 1/3 at 6.41 Å, +49. With each relaxed and with the full k-points, the best other state lies 6.6 meV per Cr higher. The best other state turns over less often than the simplest orders do, as with two layers up and two down, or unevenly, as with one spin in four. The lowest of those simplest orders lies at +25 meV per Cr with the full k-points. The list leaves out further states, from +55 up.", "Band gap (revPBE+D3): none, so it is a metal. The density of states at the Fermi level, averaged over about 0.1 eV, is 0.47 per eV per atom. Its spin polarisation is 50%, in favour of the majority spin."], "on_the_method": {"caveats": ["D3's coefficients for Cr aren't steady in this crystal. As its lengths go from 85% to 102%, their change moves D3's energy by 269 meV per atom, by the program s-dftd3. In our tests of HSE06+D3, crystals in which it moved by over 8 meV per atom typically came out 2% larger in volume than in r²SCAN+rVV10, and others 3% smaller. So this cell and its energy may be false.", "D3's coefficients change steeply with this crystal's size, which may have given it a false cell, energy, modulus or magnetic order."]}}, "run_times": {"this_calculation": ["revPBE+D3 single point, 10 runs: from 4 s (3 atoms, 144 k-points, spin-polarised) to 13 s (12 atoms, 144 k-points, spin-polarised, light settings) on 4 vCPUs (AMD EPYC), summing to 67 s.", "revPBE+D3 relaxation (3 atoms, 576 k-points, spin-polarised, 7 steps): 9 s on 4 vCPUs (AMD EPYC).", "revPBE+D3 relaxation, 8 runs (spin-polarised): from 10 s (6 atoms, 845 k-points, 6 steps) to 36 s (12 atoms, 320 k-points, 3 steps) on 16 vCPUs, summing to 2.0 min.", "revPBE+D3 single point with band energies (3 atoms, 3,600 k-points, bands at 333 k-points, spin-polarised): 15 s on 4 vCPUs (AMD EPYC).", "s-dftd3, D3 dispersion energies at several volumes (3 atoms): 1 s on 4 vCPUs (AMD EPYC).", "Together these used 39 vCPU-minutes."]}}